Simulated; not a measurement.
{"formula": "La8Ir3PTe4", "space_group": "R-3m", "property": "orbital make-up of the electronic states", "method": {"name": "r²SCAN+rVV10, with Löwdin's projections of the states", "program": "our DFT code", "known_error": "In our tests on 61 crystals, our DFT code and VASP agreed within 0.05 eV on a centre and 1 point on a share nine times in ten, but another choice of orbitals often changes a share by 10 to 60% of itself, and typically moves a centre by 0.1 eV, or by 0.3 for an early metal's d and 0.7 for a metal's p."}, "notes": ["Our DFT code projects the states on free atoms' orbitals, made orthogonal by Löwdin's method, and our own script averages over energy, so counts and shares are approximate.", "A shell's centre is the mean energy of the middle 80% of its filled states, over all its element's atoms, and its marks are the means around their 10% and 90% points. Its count includes its share of the bonds, so a formally empty shell has one too.", "Energies are from the Fermi level, and states are counted down to −12 eV, or −17 for La 5d, P 3p, Te 5s and Te 5p. A shell may have gaps between its marks, so its centre is a mean and needn't be a level. Weight in a distant band can pull a mark far out, and the centre too.", "Densities of states are of both spins, and are converged to about 5%, except beside narrow peaks and in dips. Those at the Fermi level are averaged over about 0.1 eV, so beside a steep edge they take in its tail.", "The rest of the states lies in shells that aren't named, such as most elements' outer s, or in no orbital, as between the atoms. Most metals' empty p shells aren't projected on, so their neighbours' counts and shares take in part of that weight.", "The d shell of La is wide enough to take in part of the neighbours' states, so its weight in the filled states and at the Fermi level can be too high.", "The f shell of La is empty in the free atom, so its count is mixed in from other states, and its weight in the filled states and at the Fermi level depends much on the projection.", "These states are calculated without spin–orbit coupling, which would split Ir 5d and Te 5p."], "structure": {"cell": {"a": 8.614, "c": 22.632}, "sites": [["La", "6c", 0, 0, 0.2378], ["La", "18h", 0.1629, 0.8371, 0.0969], ["Ir", "9d", 0.5, 0, 0.5], ["P", "3b", 0, 0, 0.5], ["Te", "3a", 0, 0, 0], ["Te", "9e", 0.5, 0, 0]], "relaxed_in": "r²SCAN+rVV10", "starting_structure": "a calculated one from the Alexandria database"}, "values": {"filled_shells": {"La 5d": {"electrons_per_atom": 2.0, "centre_eV": -2.86, "lower_mark_eV": null, "upper_mark_eV": -0.4}, "La 4f": {"electrons_per_atom": 0.2, "centre_eV": -2.29, "lower_mark_eV": -3.3, "upper_mark_eV": -0.9}, "Ir 5d": {"electrons_per_atom": 8.1, "centre_eV": -2.58, "lower_mark_eV": -3.3, "upper_mark_eV": -2.0}, "P 3p": {"electrons_per_atom": 3.8, "centre_eV": -2.55, "lower_mark_eV": -3.5, "upper_mark_eV": -2.0}, "Te 5s": {"electrons_per_atom": 1.6, "centre_eV": -11.49, "lower_mark_eV": -11.7, "upper_mark_eV": -11.1}, "Te 5p": {"electrons_per_atom": 4.5, "centre_eV": -3.15, "lower_mark_eV": -4.2, "upper_mark_eV": -2.0}}, "states_at_the_fermi_level_per_eV_per_atom": 0.63, "mean_states_per_eV_per_atom_in_ranges_from_the_fermi_level": {"−1.5 to 0 eV": 0.17, "−0.3 to 0 eV": 0.55, "0 to 0.3 eV": 0.78, "0 to 1.5 eV": 0.75}, "shares_at_the_fermi_level_percent": {"La 5d": 65, "La 4f": 6, "Te 5p": 5, "Ir 5d": 3, "P 3p": 2, "the rest": 19}, "states_at_the_fermi_level_per_eV_per_atom_of_its_element": {"La 5d": 0.82, "La 4f": 0.077, "Ir 5d": 0.11, "P 3p": 0.18, "Te 5s": 0.01, "Te 5p": 0.13}}, "ground_state": {"method": "r²SCAN+rVV10", "program": "our DFT code", "energy_above_hull_meV_per_atom": 31, "magnetic_order": "none"}, "notes_on_the_results": {"notes": ["Part of La 5d lies far down, among the s bands, which pull its lower mark down to −6.0 eV, so that isn't given as a value.", "Within 1.5 eV of the Fermi level the density of states, per eV and atom and averaged over about 0.1 eV, is highest (1.02) at +0.60 eV. It stays above half of that from −0.23 to +1.28 eV. Unaveraged, it is under 0.002, as in a gap or a very light band, from about −1.53 to −1.13 eV."]}, "run_times": {"this_property": ["Our DFT code, r²SCAN+rVV10 single point with density of states (16 atoms, 5×5×5 k-mesh, 10×10×10 k-mesh for the density of states): 46 s on 16 vCPUs (AMD EPYC)."]}}